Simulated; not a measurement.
{"formula": "Rb2NiAuBr6", "space_group": "I4/mmm", "property": "Mössbauer parameters", "of": {"nucleus": "197Au"}, "method": {"name": "r²SCAN+rVV10", "program": "dft", "known_error": "Those of linear gold(I) were 11 to 38% too small, and those of square-planar gold(III) up to 1.9 mm/s off, most of all where the measured one is near zero. These runs use the DFT code's usual PAW data, as the ground state did."}, "notes": ["The hyperfine field rests on the calculated magnetic order, leaves out its orbital and dipolar parts, which can be as large, and isn't given as a value. It has hardly been tested at this nucleus, and may be several times off.", "Spin–orbit coupling is left out, which can move the gradients at and beside Au. In our tests it moved some heavy elements' by next to nothing, and Bi's in Bi₂Se₃ by over half.", "The gradients are those of the magnetic state, whose order, uneven filling of the orbitals or slight distortion can give a site a gradient or an asymmetry that the structure's symmetry forbids.", "The line was fitted to shifts from −1.47 to +2.45 mm/s, so one outside that range may be further off.", "The remaining notes are on the crystal's structure and ground state.", "In our tests on five chlorides and bromides, the gap in r²SCAN with a U was up to 1.5 eV too narrow.", "r²SCAN+U+rVV10 can choose the wrong magnetic order, or give one to a crystal that really has none."], "caution": "The crystal's structure or ground state is in some doubt; see the notes after the results.", "structure": {"cell": {"a": 7.332, "c": 10.984}, "sites": [["Rb", "4d", 0, 0.5, 0.25], ["Ni", "2a", 0, 0, 0], ["Au", "2b", 0, 0, 0.5], ["Br", "4e", 0, 0, 0.2195], ["Br", "8h", 0.2528, 0.2528, 0]], "relaxed_in": "r²SCAN+U+rVV10 (U = 2.4 eV on Ni)", "starting_structure": "a calculated one from the Open Quantum Materials Database"}, "values": {"sites": {"Au": {"isomer_shift_mm_per_s": null, "quadrupole_splitting_mm_per_s": 0.04, "Vzz_1e21_V_per_m2": 0.36, "asymmetry": 0, "Vzz_axis": "along c", "contact_hyperfine_field_T": null}}}, "ground_state": {"method": "r²SCAN+U+rVV10", "program": "dft", "energy_above_hull_meV_per_atom": 74, "magnetic_order": "antiferromagnetic"}, "notes_on_the_results": {"notes": ["The parameters are for atoms at rest. Velocities are for the γ ray of 77.3 keV. They are calculated without the U, on the structure and in the magnetic order that r²SCAN+U+rVV10 gave. The splitting has the sign of eQVzz, for the ground level's tabulated quadrupole moment Q of +547 mb (Stone, IAEA, INDC(NDS)-0833, 2021).", "At Au the isomer shift comes out as −2.60 mm/s.", "At Au the calculation gives a contact hyperfine field of size 165.8 T.", "By Löwdin's projections in the DFT code, Au's d orbitals hold 9.56 electrons, and dxy + dx²−y² − (dxz + dyz)/2 − dz² is −0.29, with z along the axis of Vzz. These counts move charge from anions to cations, so they compare only between sites with like neighbours, and to about 0.03 electron. A positive imbalance makes Vzz more positive, but uneven p orbitals, which aren't counted, often outweigh it.", "The isomer shift is against a source in Pt, from the density at the nucleus by a straight line that is fitted to the measured shifts of 12 sites. It misses those by nearly a fifth of their range, so the shift isn't given as a value.", "The remaining notes are on the crystal's structure and ground state.", "The electrons with a U may settle in several states, and this is the lowest that a search found in this cell."]}, "run_times": {"this_property": ["r²SCAN+rVV10 single point with electric field gradients (20 atoms, 64 k-points, spin-polarised): 2.9 min on 4 vCPUs (Intel Xeon).", "r²SCAN+rVV10 single point, 3 runs (20 atoms, spin-polarised): from 24 s (36 k-points) to 52 s (64 k-points) on 16 vCPUs (Intel Xeon), summing to 1.9 min.", "Together these used 41 vCPU-minutes."]}}